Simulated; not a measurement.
{"formula": "FrV2Cl8", "space_group": "C2/m", "property": "relaxed structure and formation energy", "method": {"name": "r²SCAN+U+rVV10 (U = 1 eV on V)", "program": "dft", "known_error": "On oxides and halides with a U in our tests, it missed measured formation enthalpies by 0.03 eV per atom and volumes by 2% on average."}, "notes": ["DFT took every step of the relaxation. No distortion of lower symmetry was looked for, except any that an order of spins or orbitals brings, so the crystal may be unstable against one.", "The values with spin–orbit coupling rest on a further run, with no atom moved and the spins started along c. All the others leave it out.", "The hull is built from a list of measured and predicted phases of these elements, in the same method. Most of those were relaxed by a learned potential and then loosely by DFT, which in a few left the potential's cell as it was.", "The energies of the metals with a U, and of O₂, F₂ and Cl₂, each have a shift that is fitted to measured formation enthalpies.", "The states at the Fermi level are averaged over about 0.1 eV.", "A label such as Cl1 counts that element's sites, in the structure's order.", "The formation energy is relative to bcc Fr (a calculated form, as the solid has never been made), V's fitted energy and Cl₂'s fitted energy.", "Nearly all the compounds of Fr from which the hull is built are copies of like elements' compounds, so a missing competing phase is likelier than usual.", "Francium has no stable isotope, so this crystal is radioactive.", "r²SCAN+U+rVV10 can choose the wrong magnetic order, or give one to a crystal that really has none."], "caution": "Some of these results are doubtful; see the notes after them.", "values": {"formation_energy_eV_per_atom": -1.471, "energy_above_hull_meV_per_atom": 87, "band_gap_eV": 0.0, "states_at_fermi_level_per_eV_per_atom": 0.64, "unenhanced_sommerfeld_coefficient_mJ_per_K2_per_mol_of_atoms": 1.52, "density_g_per_cm3": 2.9, "volume_Å3_per_atom": 31.68, "magnetic_order": "ferromagnetic", "kind_of_order_is_decided_in_this_method": true, "net_moment_μB_per_formula_unit": 3.0, "formation_energy_with_spin_orbit_eV_per_atom": -1.471, "band_gap_with_spin_orbit_eV": 0.0, "states_at_fermi_level_with_spin_orbit_per_eV_per_atom": 0.64, "dimensions_of_bonding": 3, "is_polar": false, "nearest_neighbours_Å": {"V–Cl": 2.18, "Fr–Cl": 3.57}, "neighbours": {"Fr": "14 Cl at 3.57 to 3.96 Å", "V": "4 Cl (3 at 2.18 and 1 at 2.19 Å) [VCl₄ tetrahedron, angles 106 to 113°]", "Cl1": "1 V at 2.19 Å and 1 Fr at 3.57 Å", "Cl2": "1 V at 2.18 Å and 2 Fr at 3.87 Å", "Cl3": "1 V at 2.18 Å and 2 Fr at 3.90 and 3.96 Å"}, "lowest_mixture_of_other_formulas": [{"formula": "Fr2VCl6", "space_group": "I4/mmm", "share_of_atoms": 0.409, "formation_energy_eV_per_atom": -1.798, "structure_is_by_analogy": true}, {"formula": "VCl3", "space_group": "P-1", "share_of_atoms": 0.364, "formation_energy_eV_per_atom": -1.498, "structure_is_from": "the Materials Project"}, {"formula": "VCl4", "space_group": "P2/m", "share_of_atoms": 0.227, "formation_energy_eV_per_atom": -1.225, "structure_is_by_analogy": true}], "energy_above_that_mixture_meV_per_atom": 87}, "structure": {"cell": {"a": 12.101, "b": 6.898, "c": 9.295, "beta": 116.06}, "sites": [["Fr", "2a", 0, 0, 0], ["V", "4i", 0.2289, 0, 0.6891], ["Cl", "4i", 0.1511, 0, 0.4278], ["Cl", "4i", 0.4292, 0, 0.7897], ["Cl", "8j", 0.1729, 0.2523, 0.7819]], "relaxed_in": "r²SCAN+U+rVV10 (U = 1 eV on V)", "before_relaxation": {"source": "a guess, made by putting other elements into another crystal's structure, with its cell estimated from like compounds, by learned potentials and a fit to DFT's volumes", "space_group": "C2/m", "cell": {"a": 13.269, "b": 7.004, "c": 8.663, "beta": 110.98}, "sites": [["Fr", "2a", 0, 0, 0], ["V", "4i", 0.2139, 0, 0.6954], ["Cl", "4i", 0.1727, 0, 0.4263], ["Cl", "4i", 0.3908, 0, 0.8179], ["Cl", "8j", 0.1438, 0.2491, 0.7734]]}}, "notes_on_the_results": {"notes": ["The crystal's relaxation moved far from the starting structure.", "Occupations of the d shells' natural orbitals, out of 1 for each spin, with U = 1 eV on V: V, majority 0.99, 0.68, 0.29 × 2, 0.26 and minority 0.23 × 2, 0.22, 0.13, 0.11.", "The electrons with a U may settle in several states, and this is the lowest that a search found in this cell.", "Its Fermi level lies about 0.1 eV below a gap of about 1.5 eV, with 1 hole between them for every 11 atoms.", "The crystal comes out as a metal with its U, which suits insulators: a U favours moments, and an order of charges or orbitals that would open a gap can be missed."]}, "run_times": {"relaxation_and_ground_state": ["r²SCAN+U+rVV10 single point, 7 runs (11 atoms): from 42 s (16 k-points, spin-polarised, light settings) to 2.2 min (30 k-points, spin-polarised) on 4 vCPUs (Intel Xeon), summing to 11 min.", "r²SCAN+U+rVV10 single point, 26 runs (spin-polarised): from 12 s (11 atoms, 72 k-points, light settings) to 97 s (22 atoms, 192 k-points) on 16 vCPUs, summing to 16 min.", "r²SCAN+U+rVV10 search for the lowest filling of the orbitals, 2 runs (11 atoms, spin-polarised, light settings): 71 s (12 k-points) and 4.4 min (8 k-points) on 4 vCPUs (Intel Xeon).", "r²SCAN+U+rVV10 relaxation, 9 runs (spin-polarised): from 63 s (11 atoms, 245 k-points, 2 steps) to 2.2 h (44 atoms, 32 k-points, 20 steps) on 16 vCPUs, summing to 4.4 h.", "r²SCAN+U+rVV10 relaxation (44 atoms, 96 k-points, spin-polarised, 2 steps): 51 min on 32 vCPUs (Intel Xeon).", "r²SCAN+U+rVV10 single point with band energies, 3 runs (11 atoms, 384 k-points, spin-polarised): from 83 s (bands at 15 k-points) to 2.5 min (bands at 187 k-points) on 16 vCPUs, summing to 6.0 min.", "r²SCAN+U+rVV10 single point with density of states (11 atoms, 60 k-points, 480-point k-mesh for the density of states, spin-polarised): 53 s on 16 vCPUs (Intel Xeon).", "r²SCAN+U+rVV10+SOC single point with density of states (11 atoms, 60 k-points, 480-point k-mesh for the density of states): 6.0 min on 16 vCPUs (Intel Xeon).", "Together these used 106 vCPU-hours."]}}